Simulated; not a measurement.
{"formula": "NbVPt2", "space_group": "P4/mmm", "property": "electric field gradients and quadrupole couplings", "method": {"name": "r²SCAN", "program": "dft", "known_error": "These runs use's own PAW data, which differ from the ground state's."}, "notes": ["The gradients are for atoms at rest. Vzz is the tensor's principal value of largest size. A coupling is the size of eQVzz/h, for the isotope's tabulated quadrupole moment Q (Stone, IAEA, INDC(NDS)-0833, 2021).", "Spin–orbit coupling is left out, which can move the gradients at and beside Pt. In our tests it moved some heavy elements' by next to nothing, and Bi's in Bi₂Se₃ by over half.", "We haven't compared a gradient at Pt with measurement, so the known error doesn't cover it."], "caution": "Some of these results are doubtful; see the notes after them.", "values": {"sites": {"Nb": {"Vzz_1e21_V_per_m2": 0.28, "asymmetry": 0.0, "isotope": "93Nb", "quadrupole_coupling_size_MHz": 2.13, "highest_NQR_line_MHz": 0.355}, "V": {"Vzz_1e21_V_per_m2": 3.19, "asymmetry": 0.0, "isotope": "51V", "quadrupole_coupling_size_MHz": 4.01, "highest_NQR_line_MHz": 0.859}, "Pt": {"Vzz_1e21_V_per_m2": -9.22, "asymmetry": 0.04, "Vzz_axis": "along c"}}}, "structure": {"cell": {"a": 3.872, "c": 4.029}, "sites": [["Nb", "1a", 0, 0, 0], ["V", "1c", 0.5, 0.5, 0], ["Pt", "2e", 0, 0.5, 0.5]], "relaxed_in": "r²SCAN", "starting_structure": "a calculated one from the Alexandria database"}, "ground_state": {"method": "r²SCAN", "program": "dft", "energy_above_hull_meV_per_atom": 42, "magnetic_order": "none"}, "notes_on_the_results": {"notes": ["By Löwdin's projections in the DFT code, Pt's d orbitals hold 8.83 electrons, and dxy + dx²−y² − (dxz + dyz)/2 − dz² is −0.01, with z along the axis of Vzz. These counts move charge from anions to cations, so they compare only between sites with like neighbours, and to about 0.03 electron. A positive imbalance makes Vzz more positive, but uneven p orbitals, which aren't counted, often outweigh it.", "The gradient at Pt is what is left of large parts that cancel.", "At Nb and V, a coarser mesh of k-points may change the gradient by up to a quarter, or by 0.04 × 10²¹ V/m² where it is small."]}, "run_times": {"this_property": ["r²SCAN single point with electric field gradients (4 atoms, 16,758 k-points): 80 s on 4 vCPUs (Intel Xeon).", "r²SCAN single point with electric field gradients on a coarser k-mesh as a check (4 atoms, 6,300 k-points): 56 s on 4 vCPUs (Intel Xeon).", "r²SCAN single point (4 atoms, 3,456 k-points): 18 s on 4 vCPUs (AMD EPYC).", "Together these used 10 vCPU-minutes."]}}